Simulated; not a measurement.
{"formula": "In2SnSe5", "space_group": "P1", "property": "spin–orbit splittings at the band edges", "method": {"name": "r²SCAN with spin–orbit coupling", "program": "dft", "known_error": "In our tests on 11 semiconductors with no atom heavier than tellurium, r²SCAN's split-off energies were typically 5% under the measured ones (in Carrier and Wei, arXiv:cond-mat/0403409), while its gaps are usually too narrow, and its spin splittings have had only one test against measurement (Sakano et al., arXiv:1205.3005)."}, "notes": ["The bands, and so the gap, were made self-consistent with spin–orbit coupling, with no atom moved.", "Coordinates of k are in the reciprocal axes of the conventional cell.", "The remaining notes are on the crystal's structure and ground state.", "The gap in r²SCAN+rVV10 is typically 20 to 30% too narrow, by our tests."], "caution": "Some of these results are doubtful; see the notes after them.", "structure": {"cell": {"a": 6.569, "b": 6.496, "c": 6.997, "alpha": 70.4, "beta": 70.43, "gamma": 69.76}, "sites": [["In", "1a", 0, 0, 0], ["In", "1a", 0.4419, 0.3858, 0.8248], ["Sn", "1a", 1.0078, 0.5874, 0.5747], ["Se", "1a", 0.0105, 0.6144, 0.9385], ["Se", "1a", 0.2162, 0.8541, 0.2907], ["Se", "1a", 0.2765, 0.1749, 0.6564], ["Se", "1a", 0.6005, 0.213, 0.1382], ["Se", "1a", 0.6604, 0.6114, 0.4888]], "relaxed_in": "r²SCAN+rVV10", "starting_structure": "a calculated one from the Alexandria database"}, "values": {"r²SCAN_gap_without_the_coupling_eV": 1.28, "r²SCAN_gap_with_the_coupling_eV": 1.23, "valence_top_at": "near k = (0.04, 0, 0.04)", "conduction_bottom_at": "Γ", "valence_spin_splitting_meV": 20, "valence_spin_splitting_coefficient_α_eV_Å": 0.25, "conduction_spin_splitting_meV": 0, "conduction_spin_splitting_coefficient_α_eV_Å": 0.12}, "ground_state": {"method": "r²SCAN+rVV10", "program": "dft", "energy_above_hull_meV_per_atom": 112, "magnetic_order": "none"}, "notes_on_the_results": {"notes": ["Without the coupling, the valence edge at Γ has three levels within 550 meV. With it, the second pair of levels there lies 292 meV lower than the first, and the third 659 meV lower. The closest fit to one threefold level has a split-off energy of 317 meV. That doesn't count as a value, since levels so far apart may be unrelated, and fit by chance.", "Without the coupling, the conduction edge isn't a threefold level that lies clear of the other bands, so it gets no split-off energy.", "Spins at the valence edge: the band's two branches lie 20 meV apart. The edge lies 0.052 Å⁻¹ from Γ, where time reversal makes them meet, and 5.9 meV higher than the band there. Near Γ they part by 2αk, with a linear coefficient α of 0.25 eV Å roughly along [1 1 3], 0.06 roughly along [1 −3 1], and next to nothing at right angles to both. The spins keep mostly to one axis, roughly along [3 −3 1]. Their component along it makes up 96% of their squared length, with each direction of k weighted by its splitting squared. Rashba's pattern makes up 50% of the spins' squared length, with the same weights.", "Spins at the conduction edge: the band's two branches lie within 1 meV of each other. Near Γ they part by 2αk, with a linear coefficient α of 0.12 eV Å roughly along [2 −1 2], 0.07 roughly along [1 0 −1], and next to nothing at right angles to both. The spins mix Rashba's pattern with a radial one. Their component along any one axis makes up at most 71% of their squared length, with each direction of k weighted by its splitting squared. Rashba's pattern makes up 28% of the spins' squared length, with the same weights."]}, "run_times": {"this_property": ["r²SCAN single point (8 atoms, 36 k-points): 13 s on 4 vCPUs (AMD EPYC).", "r²SCAN single point (8 atoms, 175 k-points): 14 s on 16 vCPUs (AMD EPYC).", "r²SCAN single point with band energies (8 atoms, 36 k-points, bands at 154 k-points): 15 s on 16 vCPUs (AMD EPYC).", "r²SCAN single point with band energies (8 atoms, 36 k-points, bands at 7 k-points): 10 s on 4 vCPUs (AMD EPYC).", "r²SCAN+SOC single point with band energies (8 atoms, 36 k-points, with a search for the band edges over many further k-points): 48 s on 16 vCPUs (AMD EPYC).", "Together these used 22 vCPU-minutes."]}}